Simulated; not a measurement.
{"material": "amorphous Al₀.₇Y₀.₃O₁.₅ on 4H-SiC", "family": "amorphous insulators on GaN and silicon carbide", "design": {"channel": "4H-SiC", "host": "Al", "guest": "Y", "share": 0.3, "nitrogen": 0}, "what": "one cell of amorphous Al₀.₇Y₀.₃O₁.₅", "formula": "Al32Y14O69", "method": "Quenched from the melt with the learned potential PET-MAD, which also gave the vibrations, and relaxed with its cell in r²SCAN (our DFT code). The gap with vibrations is from one snapshot, so its difference from the gap at rest is noisy. A gap is at Γ. It passes over one filled level for every 20 anions, and up to as many empty ones that are spread over fewer than ten atoms. Our DFT code is version 0.2.0, and VASP is version 6.6.1, in our patched build r10. PET-MAD gives forces in two ways, as the gradient of its energy and by a quicker direct prediction, which needn't agree with it. This cell was quenched with the gradient, and the glasses in the method's own check against measurements with the direct forces. The optical permittivity is from r²SCAN in VASP.", "check_against_measurements": {"summary": "Barriers for holes were compared with 18 photoemission values from three groups, mostly of simple oxides on GaN. A change of insulator within one group's values was 0.63 eV off, against 1.03 eV for predicting no change, but among the metal oxides alone it was hardly better than predicting no change. Barriers for electrons failed the same check (1.6 eV off, no better than no change), and oxynitrides, the interface's own dipole and the other properties are unchecked.", "properties": {"barrier for holes": {"bar": "missed, with an error in a change of 0.63 eV, where 0.5 was allowed and predicting no change gives 1.03", "least_change_taken_as_resolved": "0.65 eV"}}, "failed": {"barrier for electrons": "an error in a change of 1.63 eV, against a bar of 0.50 and 1.60 for predicting no change"}}, "known_limit": "Against 12 measured cases on GaN and SiC, ten of this method's conduction edges were within about 0.8 eV, as often high as low. MgO's was about 3 eV too low, and that of an oxide of Al and Ti 1.5 eV too high. So a change in the barrier for electrons between insulators was no better than predicting none.", "caveats": ["By our own rule, a cell is partly crystallised if its cations' strongest Bragg peak is over half a perfect crystal's. Glassy ones have 0.15 to 0.4 of it, and some lie between.", "The hybrid's gaps of these glasses can miss those of real films by about 2 eV either way. Silica's is 9.9 eV against a measured 8.9 (Afanas'ev and Stesmans, 2000), and MgO's barriers on GaN are 2.3 eV for holes and 0.1 for electrons, against a measured 1.2 and 2.8 (Supardan and colleagues, 2019)."], "quench_ps": 13.8, "partly_crystallised": false, "density_g_cm3": 3.718, "optical_permittivity_zz": 3.104, "gap_ev": {"r2scan": 4.515, "hse06": 5.541, "dielectric_dependent_pbe0": 6.968, "dielectric_dependent_pbe0_with_vibrations": 6.645}, "cations": {"Al": {"anions_around": 4.344, "median_bond_angstrom": 1.777}, "Y": {"anions_around": 6.857, "median_bond_angstrom": 2.331}}, "largest_force_left_ev_angstrom": 0.048, "structure_from_learned_potential": {"lattice_angstrom": [[11.289, 0.0, 0.0], [0.0, 11.289, 0.0], [0.0, 0.0, 11.289]], "sites_fractional": [["O", 0.9924, 0.2675, 0.911], ["Y", 0.6696, 0.686, 0.1543], ["Y", 0.372, 0.7629, 0.0098], ["O", 0.2621, 0.3845, 0.1604], ["O", 0.7671, 0.1886, 0.5129], ["O", 0.9886, 0.2693, 0.1711], ["O", 0.5162, 0.054, 0.5873], ["Al", 0.2291, 0.5358, 0.1193], ["O", 0.7618, 0.8942, 0.9487], ["O", 0.992, 0.0279, 0.2998], ["O", 0.0907, 0.565, 0.4695], ["O", 0.8184, 0.079, 0.1029], ["O", 0.7998, 0.5572, 0.7587], ["O", 0.8464, 0.9286, 0.442], ["O", 0.1227, 0.1815, 0.7164], ["Al", 0.7122, 0.5087, 0.6292], ["Y", 0.4384, 0.9442, 0.7361], ["O", 0.2567, 0.8958, 0.6233], ["O", 0.3692, 0.8543, 0.1778], ["Y", 0.3909, 0.7128, 0.3103], ["Al", 0.8908, 0.0859, 0.4445], ["Al", 0.1153, 0.6859, 0.3755], ["Al", 0.8101, 0.5559, 0.418], ["Y", 0.6446, 0.3669, 0.0648], ["Al", 0.6036, 0.3454, 0.8066], ["O", 0.4598, 0.2865, 0.7736], ["Al", 0.3131, 0.0251, 0.9545], ["Al", 0.5675, 0.9624, 0.4699], ["Al", 0.0712, 0.3308, 0.7782], ["O", 0.8716, 0.0779, 0.795], ["O", 0.1385, 0.6859, 0.7419], ["O", 0.8097, 0.1375, 0.3106], ["O", 0.2308, 0.7771, 0.4107], ["O", 0.0622, 0.9281, 0.7823], ["O", 0.5772, 0.7651, 0.0054], ["Al", 0.6016, 0.701, 0.4813], ["O", 0.5895, 0.9996, 0.116], ["O", 0.3116, 0.2648, 0.598], ["O", 0.6544, 0.5427, 0.4483], ["Y", 0.0425, 0.413, 0.3054], ["O", 0.9083, 0.2979, 0.7101], ["Al", 0.6864, 0.088, 0.1935], ["O", 0.4555, 0.329, 0.0204], ["O", 0.002, 0.7892, 0.5835], ["Al", 0.8556, 0.9336, 0.062], ["O", 0.4627, 0.7483, 0.7822], ["O", 0.6025, 0.0642, 0.3499], ["O", 0.3731, 0.5234, 0.6959], ["Al", 0.563, 0.4591, 0.3478], ["Al", 0.2859, 0.9096, 0.4698], ["Al", 0.857, 0.5264, 0.9033], ["Al", 0.2904, 0.226, 0.7545], ["O", 0.8298, 0.8354, 0.1841], ["O", 0.9765, 0.2642, 0.4421], ["O", 0.8366, 0.4087, 0.0045], ["Al", 0.928, 0.1327, 0.2039], ["O", 0.653, 0.2393, 0.2063], ["Al", 0.7708, 0.9579, 0.8032], ["Al", 0.8376, 0.8231, 0.5617], ["O", 0.5859, 0.4796, 0.8873], ["O", 0.2033, 0.3451, 0.397], ["Y", 0.5093, 0.245, 0.5844], ["Y", 0.9701, 0.66, 0.1405], ["O", 0.2249, 0.3391, 0.8418], ["O", 0.2519, 0.0468, 0.4063], ["Al", 0.3262, 0.3609, 0.3052], ["Al", 0.3536, 0.2596, 0.1086], ["O", 0.6478, 0.3714, 0.6606], ["O", 0.0996, 0.4234, 0.6524], ["O", 0.6149, 0.6308, 0.6509], ["O", 0.007, 0.5112, 0.8503], ["O", 0.5841, 0.32, 0.4182], ["Y", 0.6709, 0.7078, 0.8305], ["O", 0.0581, 0.4816, 0.092], ["Al", 0.92, 0.888, 0.3098], ["O", 0.3081, 0.1163, 0.0767], ["Y", 0.3814, 0.4504, 0.881], ["O", 0.651, 0.8442, 0.527], ["O", 0.3213, 0.0863, 0.8118], ["Y", 0.4063, 0.0273, 0.2491], ["O", 0.0028, 0.7618, 0.3074], ["O", 0.0016, 0.956, 0.0363], ["O", 0.9923, 0.0655, 0.5657], ["Y", 0.1532, 0.1777, 0.5027], ["O", 0.8225, 0.6743, 0.5144], ["Al", 0.9799, 0.3554, 0.0401], ["O", 0.2445, 0.5778, 0.959], ["O", 0.3958, 0.2322, 0.2587], ["Al", 0.8725, 0.2985, 0.5584], ["O", 0.4072, 0.4769, 0.3685], ["Al", 0.5938, 0.9287, 0.976], ["O", 0.1525, 0.5995, 0.246], ["O", 0.4422, 0.942, 0.9427], ["O", 0.8828, 0.5382, 0.2853], ["O", 0.5886, 0.7231, 0.3212], ["O", 0.3674, 0.6141, 0.1404], ["Al", 0.68, 0.209, 0.37], ["Al", 0.0143, 0.0655, 0.719], ["Al", 0.8517, 0.23, 0.8403], ["Al", 0.1164, 0.6187, 0.8807], ["O", 0.0518, 0.7277, 0.9716], ["Al", 0.0806, 0.8786, 0.9348], ["O", 0.6189, 0.4986, 0.2064], ["O", 0.7049, 0.2553, 0.8818], ["Y", 0.9847, 0.5892, 0.6394], ["O", 0.8044, 0.6406, 0.9982], ["O", 0.4333, 0.9044, 0.4116], ["O", 0.8424, 0.4529, 0.5364], ["Y", 0.2524, 0.4665, 0.5553], ["Al", 0.1229, 0.8274, 0.6734], ["O", 0.6173, 0.9686, 0.815], ["O", 0.2304, 0.8933, 0.952], ["Al", 0.4568, 0.6476, 0.6636], ["O", 0.445, 0.6831, 0.5135], ["O", 0.8004, 0.8345, 0.7161]]}, "structure_after_r2scan": {"lattice_angstrom": [[11.419, -0.226, 0.154], [-0.226, 11.198, 0.139], [0.154, 0.139, 11.228]], "sites_fractional": [["O", 0.9871, 0.2705, 0.9127], ["Y", 0.6655, 0.6949, 0.1512], ["Y", 0.3695, 0.7621, 0.006], ["O", 0.263, 0.3841, 0.158], ["O", 0.7655, 0.1835, 0.5158], ["O", 0.9891, 0.273, 0.1724], ["O", 0.5089, 0.0601, 0.5821], ["Al", 0.2254, 0.5361, 0.1188], ["O", 0.7578, 0.8978, 0.9511], ["O", 0.9921, 0.0288, 0.2993], ["O", 0.0889, 0.56, 0.4686], ["O", 0.8226, 0.0788, 0.1037], ["O", 0.8005, 0.5592, 0.7585], ["O", 0.8482, 0.9196, 0.4472], ["O", 0.1216, 0.1769, 0.7184], ["Al", 0.7163, 0.5186, 0.6263], ["Y", 0.4413, 0.9428, 0.7338], ["O", 0.2618, 0.8965, 0.6245], ["O", 0.3646, 0.8552, 0.174], ["Y", 0.3842, 0.7135, 0.3072], ["Al", 0.8905, 0.0839, 0.4478], ["Al", 0.1114, 0.6864, 0.375], ["Al", 0.8148, 0.559, 0.4194], ["Y", 0.6455, 0.3712, 0.0658], ["Al", 0.602, 0.3504, 0.8067], ["O", 0.4588, 0.29, 0.7754], ["Al", 0.316, 0.0255, 0.952], ["Al", 0.5572, 0.9655, 0.4676], ["Al", 0.0771, 0.3215, 0.7794], ["O", 0.872, 0.0781, 0.799], ["O", 0.146, 0.6821, 0.7405], ["O", 0.8113, 0.133, 0.3137], ["O", 0.2274, 0.777, 0.4118], ["O", 0.062, 0.9229, 0.7819], ["O", 0.571, 0.766, 0.0025], ["Al", 0.5898, 0.7024, 0.4781], ["O", 0.5905, 0.002, 0.1129], ["O", 0.3139, 0.2695, 0.5972], ["O", 0.6582, 0.5517, 0.4441], ["Y", 0.0428, 0.4116, 0.3106], ["O", 0.9116, 0.2982, 0.7077], ["Al", 0.688, 0.0875, 0.1928], ["O", 0.4596, 0.3295, 0.0195], ["O", 0.0134, 0.7834, 0.5847], ["Al", 0.8548, 0.9345, 0.0601], ["O", 0.4582, 0.7437, 0.7856], ["O", 0.6015, 0.0651, 0.3455], ["O", 0.3708, 0.5162, 0.7009], ["Al", 0.5682, 0.4623, 0.3471], ["Al", 0.2823, 0.9113, 0.469], ["Al", 0.8554, 0.5318, 0.9041], ["Al", 0.2961, 0.2281, 0.755], ["O", 0.8284, 0.8343, 0.187], ["O", 0.9759, 0.2598, 0.4454], ["O", 0.8383, 0.4147, 0.0124], ["Al", 0.9282, 0.1333, 0.2055], ["O", 0.6651, 0.2411, 0.2046], ["Al", 0.7695, 0.9559, 0.8011], ["Al", 0.8616, 0.8166, 0.5697], ["O", 0.5865, 0.4889, 0.8829], ["O", 0.2037, 0.347, 0.3968], ["Y", 0.5094, 0.252, 0.5832], ["Y", 0.9675, 0.6581, 0.1418], ["O", 0.226, 0.3314, 0.848], ["O", 0.2482, 0.049, 0.4066], ["Al", 0.3273, 0.3608, 0.3029], ["Al", 0.3513, 0.2599, 0.1071], ["O", 0.6479, 0.3774, 0.6587], ["O", 0.1105, 0.4228, 0.6581], ["O", 0.6097, 0.6293, 0.6497], ["O", 0.0028, 0.5153, 0.852], ["O", 0.595, 0.3222, 0.4149], ["Y", 0.6623, 0.6968, 0.8322], ["O", 0.0618, 0.4852, 0.092], ["Al", 0.9196, 0.8863, 0.3104], ["O", 0.3082, 0.1149, 0.0744], ["Y", 0.38, 0.4514, 0.886], ["O", 0.6246, 0.8452, 0.5295], ["O", 0.324, 0.0849, 0.8064], ["Y", 0.4051, 0.0279, 0.2439], ["O", 0.9999, 0.7606, 0.3082], ["O", 0.0008, 0.951, 0.0339], ["O", 0.9891, 0.059, 0.5687], ["Y", 0.1544, 0.1776, 0.5052], ["O", 0.8265, 0.6686, 0.5268], ["Al", 0.9785, 0.3604, 0.0403], ["O", 0.2453, 0.5795, 0.9579], ["O", 0.3952, 0.2338, 0.256], ["Al", 0.869, 0.2964, 0.5591], ["O", 0.4135, 0.4712, 0.3702], ["Al", 0.593, 0.9315, 0.9727], ["O", 0.1526, 0.6035, 0.2455], ["O", 0.4435, 0.9462, 0.9409], ["O", 0.8864, 0.5338, 0.2872], ["O", 0.578, 0.7249, 0.3178], ["O", 0.3662, 0.6123, 0.1395], ["Al", 0.6853, 0.2083, 0.3699], ["Al", 0.0115, 0.06, 0.7218], ["Al", 0.8498, 0.2315, 0.8399], ["Al", 0.1188, 0.6169, 0.882], ["O", 0.0537, 0.7238, 0.9715], ["Al", 0.0826, 0.8766, 0.935], ["O", 0.6212, 0.5035, 0.2028], ["O", 0.7054, 0.2646, 0.8807], ["Y", 0.9912, 0.5765, 0.644], ["O", 0.7989, 0.6439, 0.9967], ["O", 0.4262, 0.9066, 0.4066], ["O", 0.8421, 0.4504, 0.534], ["Y", 0.2609, 0.4729, 0.5508], ["Al", 0.1291, 0.8249, 0.6763], ["O", 0.6194, 0.9704, 0.8106], ["O", 0.231, 0.892, 0.9492], ["Al", 0.454, 0.6445, 0.6666], ["O", 0.4344, 0.6699, 0.514], ["O", 0.8022, 0.8357, 0.7145]]}, "run_times": ["r²SCAN and HSE06 on the channel's crystal in our DFT code (8 atoms): 8 s on 16 vCPUs (Intel Xeon).", "melt and quench of the insulator on the channel with PET-MAD, 10 runs (290 atoms): 808 to 1,648 s each on 16 vCPUs (AMD EPYC, Intel Xeon).", "r²SCAN relaxation of the stack in our DFT code, 10 runs (386 atoms): 159 to 420 s each on 16 vCPUs (AMD EPYC, Intel Xeon).", "melt, quench and vibrations of the glass with PET-MAD, on its energy's gradient, 6 runs (115 atoms): 2,266 to 3,329 s each on 4 vCPUs (AMD EPYC, Intel Xeon).", "r²SCAN relaxation of the glass in our DFT code, 6 runs (115 atoms): 130 to 375 s each on 16 vCPUs (Intel Xeon).", "levels of the glass in our DFT code, once with HSE06 and twice with dielectric-dependent PBE0, 6 runs (115 atoms): 246 to 623 s each on 16 vCPUs (Intel Xeon)."]}